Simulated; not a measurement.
{"formula": "La5Sn3N", "space_group": "P6_3/mcm", "property": "relaxed structure and formation energy", "method": {"name": "r²SCAN", "program": "dft", "known_error": "On alloys and other crystals with few anions or none in our tests, it missed measured formation enthalpies by 0.05 eV per atom and volumes by 1.5% on average. Its competing phases and elements may have used any of our builds. Put on one zero, their energies agreed within 0.13 meV per atom in nine of ten, but about one magnetic run in fifty ended in another state."}, "notes": ["A learned potential took the relaxation's first steps, and DFT finished it. No distortion of lower symmetry was looked for, except any that an order of spins or orbitals brings, so the crystal may be unstable against one.", "The values with spin–orbit coupling rest on a further run, with no atom moved. All the others leave it out.", "The hull is built from a list of measured and predicted phases of these elements, in the same method. Most of those were relaxed by a learned potential and then loosely by DFT, which in a few left the potential's cell as it was.", "A label such as La1 counts that element's sites, in the structure's order.", "The formation energy is relative to double hcp La, grey Sn and N₂ molecules."], "caution": "Some of these results are doubtful; see the notes after them.", "values": {"formation_energy_eV_per_atom": -1.062, "energy_above_hull_meV_per_atom": 8, "cohesive_energy_eV_per_atom": 4.86, "band_gap_eV": 0.0, "states_at_fermi_level_per_eV_per_atom": 0.24, "unenhanced_sommerfeld_coefficient_mJ_per_K2_per_mol_of_atoms": 0.57, "density_g_per_cm3": 6.61, "volume_Å3_per_atom": 29.71, "magnetic_order": "none", "formation_energy_with_spin_orbit_eV_per_atom": -1.065, "band_gap_with_spin_orbit_eV": 0.0, "states_at_fermi_level_with_spin_orbit_per_eV_per_atom": 0.27, "dimensions_of_bonding": 3, "is_polar": false, "nearest_neighbours_Å": {"La–N": 2.66, "La–Sn": 3.31}, "neighbours": {"La1": "6 Sn at 3.35 Å and 2 La at 3.46 Å", "La2": "2 N at 2.66 Å (81° apart), 5 Sn (2 at 3.31, 1 at 3.59 and 2 at 3.90 Å) and 6 La (2 at 3.51 and 4 at 4.01 Å)", "Sn": "9 La at 3.31 to 3.90 Å and 2 Sn at 3.90 Å", "N": "6 La at 2.66 Å [NLa₆ octahedron, angles 82 to 98°]"}, "lowest_mixture_of_other_formulas": [{"formula": "La6Sn3N2", "space_group": "I4/mmm", "share_of_atoms": 0.611, "formation_energy_eV_per_atom": -1.158, "structure_is_from": "Alexandria"}, {"formula": "La4Sn3", "space_group": "I-43d", "share_of_atoms": 0.389, "formation_energy_eV_per_atom": -0.931, "structure_is_by_analogy": true}], "energy_above_that_mixture_meV_per_atom": 8}, "structure": {"cell": {"a": 9.44, "c": 6.929}, "sites": [["La", "4d", "1/3", "2/3", 0], ["La", "6g", 0.2145, 0, 0.25], ["Sn", "6g", 0.5953, 0, 0.25], ["N", "2b", 0, 0, 0]], "relaxed_in": "r²SCAN", "before_relaxation": {"source": "a calculated one from the Alexandria database", "space_group": "P6_3/mcm", "cell": {"a": 9.479, "c": 6.839}, "sites": [["La", "4d", "1/3", "2/3", 0], ["La", "6g", 0.2139, 0, 0.25], ["Sn", "6g", 0.5952, 0, 0.25], ["N", "2b", 0, 0, 0]]}}, "notes_on_the_results": {"notes": ["The states at the Fermi level are averaged over about 0.1 eV. Its bands overlap so little that this average may be what gives it most of them, so they and the Sommerfeld coefficient are only rough.", "Another structure of this formula, one built by analogy with a form of La₅Pb₃P, in space group C2/m, is level with the crystal, and has nearly the same volume.", "The relaxed crystal is itself among the listed phases, one from Alexandria.", "No lower state came from starting with parallel or opposed spins. The first, coarse run had moments, which died in the relaxation.", "It has no gap, as the valence and conduction bands overlap, by at least 0.07 eV.", "With spin–orbit coupling it has no gap, as the valence and conduction bands overlap by at least 0.04 eV. Without it there is none, as they overlap by at least 0.07 eV. The two overlaps come from different k-points, so a change in them needn't all be the coupling's."]}, "run_times": {"relaxation_and_ground_state": ["The learned potential PET-MAD, first guess at the structure, which DFT may not use (18 atoms): 11 s on 4 vCPUs (AMD EPYC).", "r²SCAN single point, 9 runs (18 atoms): from 15 s (96 k-points, light settings) to 52 s (36 k-points, spin-polarised) on 4 vCPUs, summing to 5.2 min.", "r²SCAN single point, 3 runs (spin-polarised, light settings): from 10 s (18 atoms, 80 k-points) to 54 s (36 atoms, 40 k-points) on 16 vCPUs (AMD EPYC), summing to 84 s.", "r²SCAN relaxation (18 atoms, 96 k-points, spin-polarised, 5 steps): 2.1 min on 4 vCPUs (Intel Xeon 6975P-C).", "r²SCAN relaxation (18 atoms, 96 k-points, spin-polarised, 5 steps): 94 s on 16 vCPUs (Intel Xeon).", "r²SCAN single point with band energies, 2 runs (18 atoms, 150 k-points): 50 s (bands at 68 k-points) and 67 s (bands at 14 k-points) on 4 vCPUs.", "r²SCAN single point with band energies, 2 runs (18 atoms, 150 k-points): 21 s (bands at 18 k-points) and 64 s (bands at 153 k-points) on 16 vCPUs (AMD EPYC).", "r²SCAN single point with density of states (18 atoms, 45 k-points, 360-point k-mesh for the density of states): 45 s on 4 vCPUs (Intel Xeon Platinum 8488C).", "r²SCAN+SOC single point with density of states (18 atoms, 45 k-points, 360-point k-mesh for the density of states): 74 s on 16 vCPUs (AMD EPYC).", "r²SCAN+SOC single point with band energies (18 atoms, 45 k-points, bands at 11 k-points): 79 s on 4 vCPUs (AMD EPYC 9R45).", "Together these used 2.3 vCPU-hours."]}}